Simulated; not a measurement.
{"formula": "Sr2LaAg2", "space_group": "P4/mbm", "property": "electric field gradients and quadrupole couplings", "method": {"name": "r²SCAN", "program": "dft", "known_error": "In our tests on 74 crystals, 83 quadrupole couplings of various elements lay typically 10% from the measured ones, and within 25% four times in five, though small ones can be far off."}, "notes": ["The gradients are for atoms at rest. Vzz is the tensor's principal value of largest size. A coupling is the size of eQVzz/h, for the isotope's tabulated quadrupole moment Q (Stone, IAEA, INDC(NDS)-0833, 2021)."], "caution": "Some of these results are doubtful; see the notes after them.", "values": {"sites": {"Sr": {"Vzz_1e21_V_per_m2": -3.54, "asymmetry": 0.81, "isotope": "87Sr", "quadrupole_coupling_size_MHz": 26.1, "highest_NQR_line_MHz": 4.11}, "La": {"Vzz_1e21_V_per_m2": 3.2, "asymmetry": 0.0, "Vzz_axis": "along c", "isotope": "139La", "quadrupole_coupling_size_MHz": 15.9, "highest_NQR_line_MHz": 3.41}, "Ag": {"Vzz_1e21_V_per_m2": -3.85, "asymmetry": 0.09}}}, "structure": {"cell": {"a": 8.294, "c": 4.807}, "sites": [["Sr", "4g", 0.1683, 0.6683, 0], ["La", "2b", 0, 0, 0.5], ["Ag", "4h", 0.3765, 0.8765, 0.5]], "relaxed_in": "r²SCAN", "starting_structure": "a calculated one from the Alexandria database"}, "ground_state": {"method": "r²SCAN", "program": "dft", "energy_above_hull_meV_per_atom": 56, "magnetic_order": "none"}, "notes_on_the_results": {"notes": ["At Sr and Ag, a coarser mesh of k-points may change the gradient by up to a quarter, or by 0.04 × 10²¹ V/m² where it is small.", "Where the asymmetry is near 1, Vzz's sign and axis say little."]}, "run_times": {"this_property": ["r²SCAN single point with electric field gradients, 2 runs (10 atoms): 12 s (576 k-points) and 22 s (1,176 k-points) on 16 vCPUs (AMD EPYC)."]}}